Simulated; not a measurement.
{"material": "amorphous SiO₂/largely crystalline HfO₂ with an oxide layer of 75% Pr and 25% Ba", "family": "dipole layers between amorphous silica and largely crystalline hafnia", "design": {"dopant": "Ba", "codopant": "Pr", "share": 75}, "added_cations_1e14_per_cm2": {"Ba": 1.81, "Pr": 5.44}, "method": "Learned potentials made this structure. NEP89 quenched the two films, and PET-MAD relaxed them, and then, with every mass set to 25 u, melted the middle of the stack at 5000 K, held it at 3200 K for 4.5 ps, cooled it to 1400 K in 9 ps and then to 100 K, and relaxed it. r²SCAN in our DFT code at 500 eV (PAW, Γ point, dipole correction) then relaxed it for up to 12 steps, towards 0.12 eV/Å. Atoms tagged 0 stayed where the potentials put them, and those tagged 2 moved as one body. The undoped stacks' and crystalline oxides' values were calculated beforehand in our DFT code, with the same PAW files. A threshold shift is the vacuum step of a blank, which is the same stack with a layer of HfO₂, less this stack's. The learned potential is poor for open 4f shells, so it melted La in place of Pr, and only the DFT relaxation tells the two apart. There Pr is trivalent, with its 4f electrons held in the core, so their levels are left out of the gap.", "check_against_measurements": "This method missed its check: for six elements, differences between mean shifts were 0.32 V off, where 0.25 was allowed and predicting no change gives 0.44. That supports a large change's direction, and not its size. The other quantities are unchecked. No measured shift was compared for Ba. No measured shift was compared for Pr.", "limits": "There is no silicon channel, gate metal or fixed charge, and the layer was put at the interface by hand. The potentials have no explicit long-range electrostatics. PET-MAD's energies favour large dipoles more than r²SCAN's do, so it probably exaggerates differences between layers. The slab's free faces can set its gap. The melt's height is fixed by an assumed volume for each oxide, which the added thickness mostly repeats.", "note": "This is one small glass. Its step scatters from glass to glass by 0.6 to 1.2 V, depending on the layer, so only the mean of many is a prediction. A state's shares are as our DFT code divides it among the atoms, and another division would give other shares.", "caution": "Some of these results are doubtful; see the notes after them.", "zero_of_the_shifts": "The blank only adds HfO₂ to HfO₂, which should shift nothing, yet its vacuum step lies 0.26 ± 0.05 V from that of the stack with no layer, for an unknown cause. So the zero of these shifts is unsure by about that much, and those from the blank were mostly more negative than the measured ones.", "threshold_shift_of_all_cells_V": {"mean": -0.905, "standard_error": 0.081, "cells": 128, "mean_from_the_stack_with_no_layer": -0.641}, "r2SCAN": {"vacuum_step_hafnia_less_silica_eV": -0.799, "slab_gap_eV": 3.888, "highest_filled_state_shares": {"O": 0.94, "Si": 0.03, "Hf": 0.0, "Pr": 0.03, "Ba": 0.0}, "lowest_empty_state_shares": {"O": 0.48, "Si": 0.01, "Hf": 0.34, "Pr": 0.13, "Ba": 0.03}, "threshold_shift_V": -0.76, "largest_force_left_eV_per_angstrom": 0.116, "dopants": {"Ba": {"effective_coordination_number": 5.9, "oxygen_bond_angstrom": 2.719, "share_of_its_oxygens_on_Si": 1.0, "share_of_its_oxygens_on_Hf": 0.07}, "Pr": {"effective_coordination_number": 5.28, "oxygen_bond_angstrom": 2.399, "share_of_its_oxygens_on_Si": 0.62, "share_of_its_oxygens_on_Hf": 0.38}}, "Si_O_Si_bridges": 40, "oxygens_on_one_Si": 16, "O_O_bonds": 0}, "structure_from_the_learned_potentials": {"cell_angstrom": [10.5, 10.5, 30.0], "elements": "O O Si O O O O Si Si O O Si O O O Si O O Si Si Si O O Si O O O Si O O Si Si O O O O O Si Si O O O Si Si O O Si O O Si O O O O O O O O O Si O Si Si O O O O Si Si O O Si O Hf O Hf O Hf Hf O O Hf Hf O O O O Hf O O O O O O O Hf O Hf O Hf O Hf O O Hf O O Hf O O O Hf O Hf O O O O O Hf O O O Hf O O O O Hf Hf O Hf Hf Hf O O O Hf O O O O O Hf O O Pr Ba O Ba O Pr Pr O Pr O Pr Pr O O O O O", "tags": "0111010001010011100100100000110011000100101011101110101000011010111101111122111211212222112221121111121221112222222211111211121212211212222112221111111111111111111", "positions_angstrom": [[2.293, 9.936, 7.454], [7.876, 0.68, 10.235], [6.649, 8.287, 14.484], [2.824, 5.642, 11.043], [10.026, 10.475, 7.659], [10.028, 8.37, 11.74], [7.614, 9.796, 6.35], [3.198, 8.731, 6.86], [0.568, 2.601, 8.927], [7.437, 4.457, 10.302], [9.346, 1.275, 5.562], [5.57, 0.15, 12.679], [1.461, 1.271, 8.935], [9.196, 4.045, 5.694], [5.524, 6.042, 11.06], [6.832, 5.862, 9.969], [5.689, 8.421, 15.787], [6.15, 9.936, 8.506], [1.002, 10.329, 8.354], [9.509, 6.895, 11.142], [3.392, 6.002, 7.736], [3.493, 7.612, 8.013], [9.671, 5.861, 12.376], [0.441, 7.893, 6.06], [5.853, 1.203, 6.544], [0.282, 7.858, 7.701], [1.754, 5.787, 7.802], [6.083, 5.442, 7.002], [7.077, 6.741, 14.326], [5.488, 0.178, 11.028], [0.398, 6.431, 8.512], [9.341, 2.633, 6.483], [8.016, 6.986, 10.47], [4.09, 3.652, 11.028], [2.081, 8.043, 5.788], [0.166, 2.857, 7.385], [4.703, 9.292, 6.378], [2.998, 4.326, 10.011], [6.062, 10.117, 6.89], [10.09, 9.16, 5.478], [4.413, 4.992, 13.308], [6.029, 2.026, 9.005], [10.138, 4.401, 15.709], [9.2, 10.286, 6.254], [0.941, 9.472, 9.787], [1.545, 3.68, 9.721], [2.422, 0.344, 13.568], [9.614, 5.577, 7.916], [10.145, 0.532, 11.473], [4.286, 5.198, 11.741], [9.782, 2.54, 9.872], [6.267, 6.156, 8.444], [6.464, 1.302, 13.319], [4.55, 5.86, 6.535], [6.079, 9.158, 13.218], [10.116, 6.56, 5.548], [7.469, 5.895, 6.228], [5.995, 3.833, 7.005], [8.076, 2.392, 7.463], [6.339, 0.571, 9.706], [4.0, 0.248, 13.187], [9.087, 5.544, 6.339], [9.009, 1.57, 10.936], [3.85, 4.76, 8.706], [1.579, 9.803, 12.549], [5.002, 1.961, 15.504], [7.105, 0.15, 16.616], [0.469, 9.667, 11.328], [6.465, 2.39, 7.488], [8.786, 2.532, 12.195], [0.208, 6.523, 10.078], [8.517, 10.006, 16.124], [6.359, 4.648, 20.723], [8.112, 0.9, 20.396], [4.634, 0.541, 22.512], [8.126, 1.803, 24.091], [4.593, 9.94, 18.789], [1.12, 6.016, 20.351], [2.884, 3.348, 18.928], [6.372, 2.954, 24.52], [2.63, 2.784, 16.953], [6.34, 8.643, 19.329], [9.872, 4.389, 22.989], [9.853, 1.962, 20.646], [4.633, 5.791, 22.507], [9.878, 0.512, 24.465], [1.122, 0.546, 22.508], [4.628, 7.05, 24.088], [1.908, 1.91, 13.534], [9.812, 7.18, 20.43], [9.881, 8.204, 24.518], [8.129, 8.519, 22.705], [4.63, 8.518, 22.7], [4.607, 7.465, 18.863], [8.076, 9.869, 19.109], [4.626, 1.803, 24.091], [9.855, 4.678, 20.821], [4.592, 5.955, 20.373], [8.148, 8.961, 14.901], [6.353, 3.402, 18.955], [1.195, 7.517, 18.81], [1.123, 1.804, 24.09], [2.866, 7.163, 20.718], [1.122, 3.27, 22.698], [1.125, 7.054, 24.085], [2.87, 9.905, 20.844], [1.155, 4.652, 18.891], [9.85, 3.439, 19.114], [6.382, 0.513, 24.463], [4.625, 3.265, 22.696], [2.875, 5.761, 24.45], [9.878, 9.641, 22.992], [8.121, 5.796, 22.508], [2.874, 4.384, 22.986], [8.123, 3.269, 22.7], [1.117, 5.794, 22.505], [4.549, 4.667, 18.797], [7.903, 7.426, 18.641], [8.18, 4.802, 18.813], [9.888, 8.711, 19.057], [2.893, 4.652, 20.811], [2.876, 8.201, 24.516], [2.889, 1.932, 20.456], [4.646, 0.862, 20.343], [6.37, 7.194, 20.702], [6.376, 5.761, 24.464], [1.238, 10.033, 18.744], [6.376, 8.203, 24.522], [2.873, 8.576, 19.325], [6.381, 9.636, 22.994], [8.134, 0.546, 22.51], [1.106, 0.813, 20.402], [8.103, 6.057, 20.379], [6.374, 4.388, 22.991], [6.367, 1.953, 20.574], [9.873, 2.955, 24.518], [2.876, 0.512, 24.459], [8.127, 7.051, 24.092], [2.874, 2.953, 24.516], [4.724, 2.128, 18.678], [10.016, 9.884, 20.77], [1.128, 8.521, 22.694], [9.872, 5.762, 24.46], [2.879, 9.637, 22.991], [6.256, 9.922, 20.878], [2.296, 10.353, 15.135], [0.22, 3.625, 12.726], [10.409, 7.641, 14.478], [9.635, 9.204, 17.01], [7.185, 4.531, 12.757], [8.137, 2.237, 18.778], [7.368, 2.215, 15.374], [0.845, 1.14, 16.724], [9.34, 0.77, 15.513], [7.324, 6.055, 16.723], [6.585, 3.922, 16.899], [3.43, 3.422, 14.928], [4.683, 10.496, 16.374], [10.069, 3.336, 16.936], [0.979, 2.126, 18.829], [9.585, 5.87, 16.129], [1.048, 4.506, 14.856], [9.128, 3.801, 14.54]]}, "structure_after_r2SCAN": {"cell_angstrom": [10.5, 10.5, 30.0], "elements": "O O Si O O O O Si Si O O Si O O O Si O O Si Si Si O O Si O O O Si O O Si Si O O O O O Si Si O O O Si Si O O Si O O Si O O O O O O O O O Si O Si Si O O O O Si Si O O Si O Hf O Hf O Hf Hf O O Hf Hf O O O O Hf O O O O O O O Hf O Hf O Hf O Hf O O Hf O O Hf O O O Hf O Hf O O O O O Hf O O O Hf O O O O Hf Hf O Hf Hf Hf O O O Hf O O O O O Hf O O Pr Ba O Ba O Pr Pr O Pr O Pr Pr O O O O O", "tags": "0111010001010011100100100000110011000100101011101110101000011010111101111122111211212222112221121111121221112222222211111211121212211212222112221111111111111111111", "positions_angstrom": [[2.293, 9.936, 7.454], [7.839, 0.569, 10.161], [6.529, 8.048, 13.983], [2.768, 5.812, 10.886], [10.026, 10.475, 7.659], [9.964, 8.338, 11.679], [7.614, 9.796, 6.35], [3.198, 8.731, 6.86], [0.568, 2.601, 8.927], [7.356, 4.443, 10.247], [9.346, 1.275, 5.562], [5.441, 0.062, 12.55], [1.461, 1.271, 8.935], [9.196, 4.045, 5.694], [5.473, 6.094, 11.048], [6.791, 5.882, 9.987], [5.61, 8.098, 15.35], [6.15, 9.936, 8.506], [1.002, 10.329, 8.354], [9.461, 6.861, 11.106], [3.392, 6.002, 7.736], [3.493, 7.612, 8.013], [9.668, 5.819, 12.302], [0.441, 7.893, 6.06], [5.853, 1.203, 6.544], [0.282, 7.858, 7.701], [1.754, 5.787, 7.802], [6.083, 5.442, 7.002], [6.909, 6.508, 13.798], [5.329, 0.262, 10.924], [0.398, 6.431, 8.512], [9.341, 2.633, 6.483], [7.989, 6.982, 10.416], [4.0, 3.803, 11.13], [2.081, 8.043, 5.788], [0.166, 2.857, 7.385], [4.703, 9.292, 6.378], [2.961, 4.4, 10.013], [6.062, 10.117, 6.89], [10.09, 9.16, 5.478], [4.079, 5.279, 13.316], [6.029, 2.026, 9.005], [9.687, 4.372, 15.402], [9.2, 10.286, 6.254], [0.95, 9.424, 9.736], [1.528, 3.691, 9.731], [2.297, 0.291, 13.475], [9.614, 5.577, 7.916], [10.122, 0.469, 11.37], [4.146, 5.43, 11.745], [9.769, 2.506, 9.853], [6.267, 6.156, 8.444], [6.344, 1.153, 13.259], [4.55, 5.86, 6.535], [5.866, 8.994, 12.833], [10.116, 6.56, 5.548], [7.469, 5.895, 6.228], [5.995, 3.833, 7.005], [8.076, 2.392, 7.463], [6.294, 0.563, 9.677], [3.893, 0.106, 13.162], [9.087, 5.544, 6.339], [8.97, 1.464, 10.844], [3.85, 4.76, 8.706], [1.535, 9.744, 12.443], [4.751, 1.8, 15.343], [6.836, -0.112, 16.116], [0.422, 9.595, 11.256], [6.465, 2.39, 7.488], [8.629, 2.383, 12.08], [0.188, 6.511, 10.063], [8.262, 9.832, 15.583], [5.785, 4.729, 20.261], [7.519, 0.94, 19.889], [4.063, 0.618, 22.026], [7.555, 1.88, 23.605], [4.087, 10.033, 18.238], [0.551, 6.094, 19.877], [2.307, 3.429, 18.592], [5.801, 3.031, 24.034], [2.121, 2.955, 16.611], [5.811, 8.68, 18.85], [9.301, 4.465, 22.503], [9.236, 2.005, 20.126], [4.062, 5.868, 22.021], [9.308, 0.589, 23.98], [0.552, 0.623, 22.022], [4.057, 7.127, 23.603], [1.819, 1.857, 13.51], [9.248, 7.226, 19.972], [9.311, 8.28, 24.032], [7.558, 8.596, 22.219], [4.06, 8.594, 22.214], [4.059, 7.557, 18.368], [7.553, 9.889, 18.636], [4.056, 1.88, 23.606], [9.276, 4.736, 20.354], [4.027, 6.071, 19.898], [8.003, 8.793, 14.332], [5.74, 3.504, 18.523], [0.655, 7.574, 18.353], [0.553, 1.88, 23.604], [2.313, 7.25, 20.225], [0.552, 3.347, 22.213], [0.554, 7.131, 23.599], [2.333, 9.965, 20.346], [0.541, 4.718, 18.443], [9.289, 3.474, 18.663], [5.812, 0.59, 23.977], [4.055, 3.342, 22.211], [2.304, 5.838, 23.965], [9.308, 9.717, 22.506], [7.551, 5.873, 22.022], [2.304, 4.461, 22.5], [7.552, 3.346, 22.215], [0.547, 5.871, 22.019], [3.97, 4.785, 18.351], [7.347, 7.435, 18.186], [7.603, 4.794, 18.359], [9.335, 8.725, 18.603], [2.311, 4.742, 20.344], [2.305, 8.278, 24.031], [2.32, 1.985, 20.092], [4.082, 0.929, 19.869], [5.808, 7.265, 20.236], [5.806, 5.838, 23.978], [0.721, 10.108, 18.247], [5.805, 8.28, 24.036], [2.324, 8.657, 18.822], [5.811, 9.713, 22.508], [7.563, 0.622, 22.024], [0.552, 0.852, 19.931], [7.54, 6.092, 19.896], [5.804, 4.465, 22.505], [5.821, 2.03, 20.111], [9.303, 3.032, 24.032], [2.305, 0.588, 23.973], [7.557, 7.128, 23.607], [2.304, 3.029, 24.03], [4.109, 2.268, 18.332], [9.48, 9.935, 20.298], [0.557, 8.597, 22.209], [9.302, 5.839, 23.975], [2.308, 9.713, 22.506], [5.701, 9.995, 20.376], [2.101, 10.211, 15.005], [-0.038, 3.625, 12.564], [10.417, 7.47, 14.392], [9.242, 8.964, 16.551], [6.692, 3.919, 12.515], [7.486, 2.23, 18.177], [7.139, 2.145, 15.503], [0.578, 1.197, 16.311], [9.102, 0.656, 15.161], [6.9, 6.074, 16.216], [5.895, 4.021, 16.437], [3.379, 3.472, 14.872], [4.468, 10.172, 15.823], [9.519, 3.234, 16.558], [0.472, 2.199, 18.428], [9.196, 5.826, 15.897], [0.634, 4.485, 14.629], [8.673, 3.772, 14.26]]}, "notes_on_the_results": {"known_limit": "Where our DFT code holds a lanthanide's 4f shell in the core, it uses pslibrary's PAW files with an added f projector. That projector was set by agreement with VASP, so a repeat in VASP isn't wholly independent. "}, "run_times": ["melt and quench of 2 cells with the learned potential PET-MAD, 64 runs (163 atoms): 4,009 to 5,451 s each on 4 vCPUs (AMD EPYC).", "r²SCAN relaxation in our DFT code, 128 runs (163 atoms): 138 to 1,197 s each on 16 vCPUs (AMD EPYC, Intel Xeon).", "HSE06 single point in our DFT code, 4 runs (163 atoms): 580 to 788 s each on 16 vCPUs (AMD EPYC)."]}